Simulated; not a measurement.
{"formula": "TiIr3", "space_group": "Pm-3m", "property": "orbital make-up of the electronic states", "method": {"name": "r²SCAN, with Löwdin's projections of the states", "program": "our DFT code", "known_error": "In our tests on 61 crystals, our DFT code and VASP agreed within 0.05 eV on a centre and 1 point on a share nine times in ten, but another choice of orbitals often changes a share by 10 to 60% of itself, and typically moves a centre by 0.1 eV, or by 0.3 for an early metal's d and 0.7 for a metal's p."}, "notes": ["Our DFT code projects the states on free atoms' orbitals, made orthogonal by Löwdin's method, and our own script averages over energy, so counts and shares are approximate.", "A shell's centre is the mean energy of the middle 80% of its filled states, over all its element's atoms, and its marks are the means around their 10% and 90% points. Its count includes its share of the bonds, so a formally empty shell has one too.", "Energies are from the Fermi level, and states are counted down to −12 eV, or −17 for Ti 3d. A shell may have gaps between its marks, so its centre is a mean and needn't be a level. Weight in a distant band can pull a mark far out, and the centre too.", "Densities of states are of both spins, and are converged to about 5%, except beside narrow peaks and in dips. Those at the Fermi level are averaged over about 0.1 eV, so beside a steep edge they take in its tail.", "The rest of the states lies in shells that aren't named, such as most elements' outer s, or in no orbital, as between the atoms. Most metals' empty p shells aren't projected on, so their neighbours' counts and shares take in part of that weight.", "These states are calculated without spin–orbit coupling, which would split Ir 5d."], "caution": "The crystal's structure or ground state is in some doubt; see the notes after the results.", "values": {"filled_shells": {"Ti 3d": {"electrons_per_atom": 2.9, "centre_eV": -2.59, "lower_mark_eV": -5.8, "upper_mark_eV": -0.4}, "Ir 5d": {"electrons_per_atom": 7.9, "centre_eV": -3.31, "lower_mark_eV": -5.8, "upper_mark_eV": -0.8}}, "states_at_the_fermi_level_per_eV_per_atom": 0.67, "mean_states_per_eV_per_atom_in_ranges_from_the_fermi_level": {"−1.5 to 0 eV": 1.09, "−0.3 to 0 eV": 0.89, "0 to 0.3 eV": 0.53, "0 to 1.5 eV": 0.41}, "shares_at_the_fermi_level_percent": {"Ir 5d": 74, "Ti 3d": 14, "the rest": 13}, "states_at_the_fermi_level_per_eV_per_atom_of_its_element": {"Ti 3d": 0.36, "Ir 5d": 0.66}}, "structure": {"cell": {"a": 3.851}, "sites": [["Ti", "1a", 0, 0, 0], ["Ir", "3c", 0, 0.5, 0.5]], "relaxed_in": "r²SCAN", "starting_structure": "a measured one from the Crystallography Open Database"}, "ground_state": {"method": "r²SCAN", "program": "our DFT code", "energy_above_hull_meV_per_atom": 0, "magnetic_order": "none"}, "notes_on_the_results": {"notes": ["Within 1.5 eV of the Fermi level the density of states, per eV and atom and averaged over about 0.1 eV, is highest (1.52) at −1.05 eV. Within 1.5 eV of the Fermi level it is lowest (0.29) at +0.60 eV.", "The remaining notes are on the crystal's structure and ground state.", "Learned potentials relaxed some other structures of this formula and put them higher, and DFT didn't calculate them, so one may still be lower."]}, "run_times": {"this_property": ["Our DFT code, r²SCAN single point with density of states (4 atoms, 9×9×9 k-mesh, 17×17×17 k-mesh for the density of states): 14 s on 4 vCPUs (Intel Xeon)."]}}